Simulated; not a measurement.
{"formula": "Mn5Si3", "space_group": "P6_3/mcm", "property": "relaxed structure and ground state", "method": {"name": "PBEsol", "program": "dft", "in_general": "The crystal is relaxed with density functional theory in a plane-wave PAW code, using PBEsol, a GGA functional, with spin. DFT starts from a learned potential's guess (PET-MAD or PET-OMat) where that lies near the starting structure, and from the starting structure too where the guess goes far. A few collinear magnetic orders are tried wherever a moment survives, and the relaxation keeps the starting symmetry unless such an order lowers it. All this is at 0 K, for perfectly ordered crystals, without zero-point energy, spin–orbit coupling, a Hubbard U or long-range dispersion forces."}, "structure": {"cell": {"a": 6.681, "c": 4.567}, "sites": [["Mn", "4d", "1/3", "2/3", 0], ["Mn", "6g", 0.2359, 0, 0.25], ["Si", "6g", 0.605, 0, 0.25]], "relaxed_in": "PBEsol", "starting_structure": "a measured one from the Crystallography Open Database", "before_relaxation": {"space_group": "P6_3/mcm", "cell": {"a": 6.91, "c": 4.814}, "sites": [["Mn", "4d", "1/3", "2/3", 0], ["Mn", "6g", 0.2358, 0, 0.25], ["Si", "6g", 0.5992, 0, 0.25]]}}, "values": {"volume_Å3_per_atom": 11.03, "density_g_per_cm3": 6.75, "formation_energy_eV_per_atom": -0.369, "band_gap_eV": 0.0, "magnetic_order": "antiferromagnetic", "net_spin_moment_μB_per_formula_unit": 0.0, "largest_atomic_spin_moment_μB": 1.8}, "measured": ["Measured at an unlisted temperature: a = 6.910 Å and c = 4.814 Å (Acta Chemica Scandinavica, 1960; COD 9016260). The relaxed volume is 11.3% smaller. In the measured cell, the relaxed fractional coordinates put every atom within 0.04 Å of its measured place."], "notes_on_the_results": {"notes": ["Relaxed Mn₅Si₃: space group P6_3/mcm, 16 atoms in the primitive cell, 11.03 Å³ per atom, 6.75 g/cm³", "Neighbours: Mn1 has 8 Mn (2 at 2.28 and 6 at 2.85 Å) and 6 Si at 2.35 Å. Mn2 has 5 Si (2 at 2.30, 1 at 2.47 and 2 at 2.52 Å) and 10 Mn (2 at 2.73, 4 at 2.77 and 4 at 2.85 Å). Si has 9 Mn at 2.30 to 2.52 Å and 2 Si at 2.68 Å.", "Formation energy: −0.369 eV per atom, from α-Mn (space group I-43m, taken as ferrimagnetic, unlike the real metal) and Si (space group Fd-3m).", "Magnetism: undecided, since the lowest states are too close to rank with confidence. One has a net moment of 0.3 μB per formula unit, and the results here are for another, which is antiferromagnetic, with no net moment. Spins are opposed in 2/3 of the Mn2–Mn2 pairs at 2.73 Å and in 2/3 at 2.77 Å. The spins form alternating (100) layers, 1.4 to 3.1 Å apart. The moments within atomic spheres, whose radii are about 0.4 of each atom's shortest bond and so grow with it, are Mn1 ±0.10; Mn2 ±1.80 and ±0.79 μB.", "This is the lowest state found from 20 collinear starts. On the structure relaxed from parallel spins, rougher runs with fewer k-points give the states these energies in meV per magnetic atom, by the share of Mn2–Mn2 pairs that are opposed: this order (2/3 at 2.73 Å, 2/3 at 2.76 Å and 2/3 at 4.18 Å), −6.6; 2/3 at 2.73 Å, 2/3 at 2.76 Å and none at 4.18 Å (0.8 to 1.1 μB on Mn), −6.3; 2/3 at 2.73 Å, 2/3 at 2.76 Å and none at 4.18 Å (0.7 to 1.1 μB on Mn), −6.0; none at 2.73 Å, all at 2.76 Å and all at 4.18 Å (0.3 μB on Mn), −0.2; no moments, 0. With each relaxed and with the full k-points, this state lies 12.0 meV per magnetic atom below the state without moments. The atoms that count as magnetic here are 3/5 of the Mn.", "This order strains the crystal by up to 0.3% and shifts atoms by up to 0.03 Å, which is averaged out in the structure above.", "Band gap (PBEsol): none, so it is a metal. The density of states at the Fermi level, averaged over about 0.1 eV, is 1.19 per eV per atom."]}, "run_times": {"this_calculation": ["PBEsol single point, 15 runs (16 atoms): from 6 s (216 k-points, light settings) to 52 s (200 k-points, spin-polarised, light settings) on 4 vCPUs, summing to 5.2 min.", "PBEsol single point, 6 runs (spin-polarised): from 13 s (16 atoms, 200 k-points, light settings) to 53 s (16 atoms, 480 k-points) on 16 vCPUs, summing to 2.8 min.", "PBEsol relaxation, 7 runs (spin-polarised): from 12 s (16 atoms, 288 k-points, 6 steps) to 65 s (32 atoms, 120 k-points, 10 steps) on 16 vCPUs, summing to 3.3 min.", "PBEsol single point, 3 runs (spin-polarised, light settings): from 73 s (16 atoms, 216 k-points) to 6.1 min (32 atoms, 144 k-points) on 16 vCPUs, summing to 10 min.", "PBEsol single point, 2 runs (32 atoms, 144 k-points, spin-polarised, light settings): 3.0 to 4.1 min each on 32 vCPUs.", "PBEsol single point, 2 runs (16 atoms, spin-polarised): 27 s (200 k-points, light settings) and 39 s (80 k-points) on 4 vCPUs (AMD EPYC).", "PBEsol single point with band energies (32 atoms, 352 k-points, bands at 130 k-points, spin-polarised): 78 s on 16 vCPUs (Intel Xeon).", "Together these used 9.0 vCPU-hours."]}}